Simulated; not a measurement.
{"formula": "Rb2MgBrCl3", "space_group": "Immm", "property": "band gap", "method": {"name": "HSE06, without phonons or spin–orbit coupling, but for the values that name the coupling", "program": "dft"}, "notes": ["Coordinates of k are in the reciprocal axes of the conventional cell."], "values": {"band_gap_eV": 5.79, "gap_type": "indirect", "valence_top_at": "zone-boundary point k = (0.5, 0.5, 0)", "conduction_bottom_at": "Γ", "least_direct_gap_eV": 6.13, "least_direct_gap_at": "Γ", "band_gap_with_spin_orbit_eV": 5.74}, "structure": {"cell": {"a": 4.965, "b": 5.226, "c": 16.144}, "sites": [["Rb", "4i", 0, 0, 0.3546], ["Mg", "2a", 0, 0, 0], ["Br", "2d", 0.5, 0, 0.5], ["Cl", "2b", 0, 0.5, 0.5], ["Cl", "4i", 0, 0, 0.1553]], "relaxed_in": "r²SCAN+rVV10", "starting_structure": "a calculated one from the Alexandria database"}, "ground_state": {"method": "r²SCAN+rVV10", "program": "dft", "energy_above_hull_meV_per_atom": 40, "band_gap_eV": 5.16, "magnetic_order": "none"}, "notes_on_the_results": {"notes": ["The gap with spin–orbit coupling is HSE06's, less the 0.05 eV that the coupling takes from the gap in r²SCAN on this structure."], "on_the_method": {"known_error": "In our tests on ten ionic halides to which it gave 4 to 6 eV, HSE06 was 1.1 to 2.6 eV narrower than the measured band gap."}}, "run_times": {"this_property": ["HSE06 single point with band energies (7 atoms, 32 k-points, bands at 4 k-points): 13 s on 16 vCPUs (Intel Xeon).", "r²SCAN single point, 2 runs (7 atoms): 9 s (64 k-points) and 13 s (200 k-points) on 4 vCPUs (Intel Xeon).", "r²SCAN single point with band energies, 2 runs (7 atoms, 64 k-points): 9 s (bands at 19 k-points) and 16 s (bands at 79 k-points) on 4 vCPUs (Intel Xeon).", "r²SCAN+SOC single point with band energies (7 atoms, 64 k-points, with a search for the band edges over many further k-points): 9 s on 16 vCPUs (Intel Xeon).", "Together these used 9.0 vCPU-minutes.", "Of these, the runs added for a study of the band edges with spin–orbit coupling (methods run: r²SCAN, r²SCAN+SOC) used 5.5 vCPU-minutes.", "A calculation may also rest on runs that weren't added for it."]}}